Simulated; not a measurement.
{"formula": "Sr2GdUO6", "space_group": "Fm-3m", "property": "magnetic ordering temperature, exchange couplings and magnons", "method": {"name": "r²SCAN+U (U = 1 eV on uranium) fit to collinear orders' energies, with a classical Monte Carlo", "program": "The DFT code and UppASD 6.0.2", "known_error": "Our tests had too few crystals with such spins to give its error."}, "notes": ["These values belong to the calculated collinear order, which may well not be the real one, and another order would have others.", "The couplings are from the energies of collinear orders, with the relaxed crystal held. 11 runs were made, in cells of up to 20 atoms. The k-meshes have 32 to 64 points.", "The Curie–Weiss temperature is much rougher than an ordering temperature, and can have the wrong sign where couplings compete.", "The model leaves out the spins' dipolar energy, which matters where they order at a few kelvin.", "With a U the couplings and magnons may still be too strong. Classical spins order too low, which can hide that in the temperature.", "The remaining notes are on the crystal's structure and ground state.", "The ground state's moments on uranium are the spins alone, without the orbital moments that spin–orbit coupling brings. The real moments on uranium, and their order, may be quite different, or they may vanish.", "In our tests on UO₂, CeO₂ and CeF₃, the gap in r²SCAN+U was about 1 to 3 eV too narrow (against the measured gaps in Chen and Kaltsoyannis, J. Phys. Chem. C 126, 11426, 2022; Lukens et al., Chemical Science, 2023; and Itoh et al., Journal of Luminescence, 2009).", "With spin–orbit coupling a gap in r²SCAN+U is usually too narrow, so it needn't be nearer the real one than the gap without.", "r²SCAN+U can choose the wrong magnetic order, or give one to a crystal that really has none."], "caution": "The crystal's structure or ground state is in some doubt; see the notes after the results.", "structure": {"cell": {"a": 8.719}, "sites": [["Sr", "8c", 0.25, 0.25, 0.25], ["Gd", "4a", 0, 0, 0], ["U", "4b", 0.5, 0.5, 0.5], ["O", "24e", 0.256, 0, 0]], "relaxed_in": "r²SCAN+U (U = 1 eV on uranium)", "starting_structure": "a guess, made by putting other elements into a known structure and scaling its cell"}, "values": {"curie_temperature_K": null}, "ground_state": {"method": "r²SCAN+U", "program": "dft", "energy_above_hull_meV_per_atom": 138, "magnetic_order": "ferromagnetic", "kind_of_order_is_decided_in_this_method": false}, "notes_on_the_results": {"notes": ["Because of the f moments of U, none of the figures below is given as a value.", "They are fitted to E = −Σ J e·e over pairs of unit vectors, so a positive J favours parallel spins. There are 6 couplings, out to 8.7 Å, which take in those of longer bonds. Of the couplings, 1 is too small to tell from none, and taken as none. The fit misses the energies by 0.00 meV per spin, where those energies span 1.4 meV per spin. The spins are Gd 7.0 and U 1.0 μB, by the orders' net moments. Spin–orbit coupling is left out, and the functional describes the f moments of U badly, so what follows may be far from the truth.", "The chief couplings in meV, each with the first atom's number of such neighbours: Gd–U +0.24 (6 at 4.36 Å), 0.00 (8 at 7.55 Å); Gd–Gd −0.04 (12 at 6.17 Å); U–U 0.00 (12 at 6.17 Å), −0.11 (6 at 8.72 Å).", "All of one atom's couplings add up to: Gd +0.89, U +0.79 meV.", "Cooled in UppASD, the model ends in a spiral with a period of about 22 Å, 0.02 meV per spin below this order. That gain is 4.5% of the cooled state's energy. In that state the Gd–U pairs at 4.36 Å that are parallel in this order have a mean cosine of +0.75, and the U–U pairs at 8.72 Å that are parallel in this order have a mean cosine of +0.12.", "In a classical Monte Carlo (UppASD) the cooled state orders at 0.88 K, against 3.4 K in mean field. That state isn't the collinear order that was calculated. The Curie–Weiss temperature is −0.49 K for these classical spins.", "With the same couplings, quantum spins that all had one S would have mean-field and Curie–Weiss temperatures (S + 1)/S times as large as these classical ones. But the model's moments differ in size, and if the real spins do too, no such factor holds.", "The remaining notes are on the crystal's structure and ground state.", "The magnetic order is undecided, since the lowest states are too close to rank with confidence."]}, "run_times": {"this_property": ["r²SCAN+U single point, 11 runs (spin-polarised): from 25 s (10 atoms, 4×4×4 k-mesh) to 76 s (20 atoms, 32 k-points) on 4 vCPUs (Intel Xeon), summing to 10 min.", "UppASD, classical Heisenberg Monte Carlo temperature scan with the model's ground state (2 spins and 29 couplings per cell, supercells of some thousands of spins): 33 s on 16 vCPUs (AMD EPYC).", "Together these used 51 vCPU-minutes."]}}